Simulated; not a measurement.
{"formula": "ScRh2Sn", "space_group": "Fm-3m", "property": "a calculation that gave no result", "of": {"calculation": "magnetocrystalline anisotropy", "settings": {"functional": "r2SCAN", "self-consistent": false}}, "method": {"name": "magnetocrystalline anisotropy, for the crystal as relaxed in r²SCAN", "program": "dft"}, "notes": ["The remaining notes are on the crystal's structure and ground state.", "The magnetic orders were compared without spin–orbit coupling, which is strong on Rh, and can change which is lowest."], "caution": "The crystal's structure or ground state is in some doubt; see the notes after the results.", "structure": {"cell": {"a": 6.407}, "sites": [["Sc", "4a", 0, 0, 0], ["Rh", "8c", 0.25, 0.25, 0.25], ["Sn", "4b", 0.5, 0.5, 0.5]], "relaxed_in": "r²SCAN", "starting_structure": "a calculated one from the Open Quantum Materials Database"}, "ground_state": {"method": "r²SCAN", "program": "dft", "energy_above_hull_meV_per_atom": 20, "magnetic_order": "ferromagnetic"}, "notes_on_the_results": {"notes": ["No orbital moments are given, since the spins' response to spin–orbit coupling could not be solved. By its cubic symmetry the crystal has no anisotropy of second order.", "The remaining notes are on the crystal's structure and ground state.", "The crystal lies 20 meV per atom above another structure of this formula, one from OQMD in space group I4/mmm.", "DFT often gives a metal weak moments that the real one lacks, so this one's may not be real."]}, "run_times": {"this_calculation": ["r²SCAN single point with force-theorem magnetic anisotropy, stopped by an error (4 atoms, 8×8×8 k-mesh, spin-polarised): 7 s on 16 vCPUs (Intel Xeon)."]}}